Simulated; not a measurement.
{"step": "CH2CHCH2* → CH2CHCH* + H*", "covered_by": "Si*, 12 in the cell, or 11.5 a nm²", "face": "δ-Ni₂Si(100)", "about": "Part of a network of reactions for the thermal atomic layer deposition of Ni2Si on itself. The slab was cut from the crystal at rev-vdW-DF2's lattice (a = 5.016, b = 3.715, c = 7.040 Å), and is 6.9 Å thick, with its lowest 44% of atoms held and Ni outermost. In rev-vdW-DF2 it had the lowest surface energy, by only 1 to 3%, of 57 endings of 9 low-index faces that aren't polar, each in its smallest cell, at chemical potentials midway between those of the film's equilibria with its two neighbouring solids. In rev-vdW-DF2's tests of this slab with Cl, CO and an adatom, a finer k-mesh than the energies' moved an energy of adsorption by up to 0.007 eV (0.5%), a wider cell (where the site was the same) by 0.009 eV (0.7%), and more held layers by 0.07 eV (5.0%), where the percentages are of those energies' mean size. The film is taken to be this form of the crystal, though it may grow in another, or be amorphous.", "method": "Plane-wave PAW DFT in our DFT code. rev-vdW-DF2 made the structures and vibrations, from starts that learned potentials proposed, and r²SCAN+rVV10, optB88-vdW and RPBE are single points on those structures. optB88-vdW is close kin to rev-vdW-DF2, so their agreement shows little. RPBE has no dispersion, so it binds large fragments too weakly, to the slab and to each other. A star marks what is adsorbed. Energies are electronic, with no zero-point energy unless they say so. PET-MAD ran with D3 dispersion. The slab is Ni48Si24, with its lowest 32 atoms held, in a cell of 1.05 nm² by 25 Å, with a dipole correction. Its k-mesh is 2×2 shifted for structures and 3×3 for energies, which are extrapolated from a Gaussian smearing of 0.2 eV. Each energy had a search for lower electronic states. rev-vdW-DF2's also tested for a magnet, and the other methods have spin only where it found one. In a bond or a structure the slab's atoms are marked (s) and the layer's (l), and z is from the slab's highest atom under the layer alone. Atoms count as bonded within 1.22 times the sum of their covalent radii plus 0.1 Å, and hollows of different stacking aren't told apart. Wavenumbers are with the slab held still, so by the reduced mass the stretch of a bond to one of its atoms is too low, by up to about half where that atom is much the lighter. The layer is held still too, so the stretch of a heavy atom's bond to one of its light atoms can be several times too low. The layer serves as the surface. Its atoms stay near their places in the lowest arrangement found in which all touch the slab, and none of the slab's moves by over about 1.8 Å. Each energy is taken against that layer alone. Whatever the equation names is added to the whole layer. Whether such a layer would form, or last at a process's temperature, isn't tested here. Each reactant and product is at its lowest found, in a cell of its own with the whole layer.", "the_layer_alone_in_rev-vdW-DF2": {"copies_by_their_bonds": {"Si to 3 Ni and 2 Si": 4, "Si to 3 Ni and 3 Si": 2, "Si to 2 Ni": 2, "Si to 3 Ni and 1 Si": 1, "Si to 3 Ni": 1, "Si to 4 Ni and 1 Si": 1, "Si to 1 Ni": 1}, "contacts_of_bonding_length_between_copies": {"Si–Si": 13}}, "search": "The learned potential PET-MAD began 18 scans and 40 guesses with the bonds half made, and refined the lowest. DFT tried 2 of its lowest paths, and a lower one may exist. Moves between sites are taken to be faster than the step.", "known_errors": ["Against 15 barriers of small molecules on Ru, Rh, Ir and NiAl, derived from measurements (three are those of functionals that match molecular beams, one of them RPBE), the mean absolute error was 0.41 eV (46% of the mean size) in rev-vdW-DF2, 0.50 (55%) in r²SCAN+rVV10, 0.35 (39%) in optB88-vdW and 0.16 (18%) in RPBE. On average rev-vdW-DF2 put the 7 from the gas 0.56 eV (77%) too low, the 5 splittings on the surface 0.29 eV (31%) too low and the 3 recombinations 0.28 eV (22%) too high. In rev-vdW-DF2, 29 differences between them of over 0.2 eV (0.87 on average) were 58% off, and 86% had the right sign. So rev-vdW-DF2 missed our pass mark (0.2 eV and 25%, with differences under 50% off and 85% right in sign). RPBE met it. Trends between faces are barely tested. No measured case had a halogen, a precursor or a large ligand, or was on Mo or a silicide.", "That check is of clean faces. Among spectators only two values were checked, water's binding among O on Ru and CO's barrier to burning among O on Rh (with 0.44 of a layer, against the measured 0.5), and the mean absolute error was 0.18 eV (20% of the mean size) in rev-vdW-DF2, 0.33 (37%) in r²SCAN+rVV10, 0.18 (21%) in optB88-vdW and 0.27 (30%) in RPBE. These are too few for a pass.", "A lower arrangement may exist. A fragment that is no step's reactant has seldom had such a start.", "Of 161 random states and tops on covered faces, a search twice as long from another seed found one lower by over 0.1 eV for 29 (18%), by 1.12 eV at most, and only a higher one for 25. It found one for 1 of the 2 that had none.", "In 14 random cases with no spin in the narrower cells, VASP's r²SCAN+rVV10 gave the saddles' heights over their two ends within 0.008 eV of this program's on average (1.0% of their mean size), and 0.04 eV at worst."], "outcome": "The top is a saddle that was converged on DFT's forces, with a negative curvature along its mode. DFT relaxations from its two sides gave the structures before and after it. Those could stop at 0.05 eV/Å, so either may be a shelf and no true minimum.", "top_above_the_reactants_eV": {"covered": {"rev-vdW-DF2": 1.45, "r²SCAN+rVV10": 1.48, "optB88-vdW": 1.52, "RPBE": 1.43, "range": "0.09 eV, 6% of their mean size (0.07 eV without RPBE)"}, "clean": {"rev-vdW-DF2": 0.92, "r²SCAN+rVV10": 0.92, "optB88-vdW": 0.98, "RPBE": 1.1}}, "top_above_the_products_eV": {"covered": {"rev-vdW-DF2": 1.19, "r²SCAN+rVV10": 1.26, "optB88-vdW": 1.31, "RPBE": 1.15, "range": "0.16 eV, 13% of their mean size (0.12 eV without RPBE)"}, "clean": {"rev-vdW-DF2": 0.29, "r²SCAN+rVV10": 0.37, "optB88-vdW": 0.28, "RPBE": 0.37}}, "reaction_energy_eV": {"covered": {"rev-vdW-DF2": 0.26, "r²SCAN+rVV10": 0.22, "optB88-vdW": 0.21, "RPBE": 0.29, "range": "0.08 eV, 33% of their mean size (0.05 eV without RPBE)", "signs": "agree"}, "clean": {"rev-vdW-DF2": 0.63, "r²SCAN+rVV10": 0.54, "optB88-vdW": 0.7, "RPBE": 0.73}}, "rise_of_the_top_from_the_clean_face_eV": {"rev-vdW-DF2": -0.02, "r²SCAN+rVV10": 0.09, "optB88-vdW": -0.14, "RPBE": -0.12, "range": "0.23 eV, of values near zero (0.23 eV without RPBE)", "signs": "differ"}, "rates": {"about": "By transition-state theory, at kT/h over the highest in free energy of the top and the two sides, with no tunnelling, diffusion or count of equivalent paths. Where two fragments meet, a constant is per site, and is to be multiplied by both coverages. The adsorbate's atoms vibrate harmonically on a rigid slab, with imaginary modes and those under 50 cm⁻¹ raised to that, which understates the entropy of what is loosely bound. They leave out the layer's own vibrations and the entropy of its arrangements.", "°C": [200, 300, 400], "forward": {"rev-vdW-DF2_zero_point_change_to_the_top_eV": -0.19, "rev-vdW-DF2_prefactor_over_the_top_at_300_°C_per_s": "1.9e+13", "log10_rate_constant_per_s": {"rev-vdW-DF2": [-0.3, 2.1, 3.9], "r²SCAN+rVV10": [-0.6, 1.9, 3.7], "optB88-vdW": [-1.0, 1.6, 3.4], "RPBE": [-0.1, 2.3, 4.1], "range": [0.9, 0.7, 0.7], "range_without_RPBE": [0.7, 0.5, 0.5]}}, "backward": {"rev-vdW-DF2_zero_point_change_to_the_top_eV": -0.09, "rev-vdW-DF2_prefactor_over_the_top_at_300_°C_per_s": "5.1e+12", "log10_rate_constant_per_s": {"rev-vdW-DF2": [0.9, 3.0, 4.5], "r²SCAN+rVV10": [0.2, 2.4, 4.0], "optB88-vdW": [-0.4, 2.0, 3.6], "RPBE": [1.4, 3.4, 4.8], "range": [1.8, 1.4, 1.2], "range_without_RPBE": [1.3, 1.0, 0.9]}}}, "in_rev-vdW-DF2": {"apart": {"CH2CHCH2*": "C to 1 Si (×3)", "CH2CHCH*": "C to 1 Si (×2)", "H*": "H to 1 Si"}, "along_the_path": {"before": {"eV_against_the_top_on_the_structures_mesh": -0.75, "parting_C6–H8_Å": 1.1, "bonded": "C to 1 Si (×2)"}, "top": {"eV_against_the_top_on_the_structures_mesh": 0.0, "parting_C6–H8_Å": 1.32, "bonded": "C to 1 Si (×2); H to 1 Si"}, "after": {"eV_against_the_top_on_the_structures_mesh": -0.72, "parting_C6–H8_Å": 2.63, "bonded": "C to 1 Si (×2); H to 1 Si"}}, "at_the_top": {"bonds_to_the_slab_Å": {"C1–Si(l)": [1.99], "C6–Si(l)": [1.92], "H8–Si(l)": [1.88]}, "own_bonds_Å": {"C1–H2": 1.11, "C1–H3": 1.1, "C1–C4": 1.46, "C4–H5": 1.1, "C4–C6": 1.41, "C6–H7": 1.1, "C6–H8": 1.32}, "bader_charge_e": -1.11, "bader_charges_e": {"C1": -0.53, "H2": 0.04, "H3": 0.03, "C4": -0.01, "H5": 0.03, "C6": -0.7, "H7": 0.05, "H8": -0.02}, "work_function_eV": {"the_layer_alone": 4.77, "with_it": 4.35}, "wavenumbers_cm-1": "685i 143 189 199 357 400 440 579 643 733 775 934 973 1035 1086 1174 1222 1311 1387 1431 2869 2966 2998 3026", "structure_Å": "C1 0.00 0.00 2.83; H2 0.39 -1.04 2.85; H3 -0.94 0.03 3.40; C4 0.98 0.96 3.33; H5 0.65 1.61 4.16; C6 2.26 1.22 2.81; H7 2.96 1.68 3.53; H8 2.19 2.27 2.02; Si(l) -0.45 0.07 0.90; Si(l) 3.04 0.11 1.46; Si(l) 2.65 3.42 0.61"}}, "doubts": ["Some of these results are doubtful; see the notes after them."], "notes_on_the_results": {"doubts": ["CH2CHCH2* moves an atom of the slab or the layer by 1.25 Å, so it doesn't simply lie on the face as that was cut.", "CH2CHCH* moves an atom of the slab or the layer by 1.29 Å, so it doesn't simply lie on the face as that was cut.", "H* moves an atom of the slab or the layer by 1.31 Å, so it doesn't simply lie on the face as that was cut.", "The top moves an atom of the slab or the layer by 1.27 Å, so it doesn't simply lie on the face as that was cut."]}, "run_times": ["a search for a fragment's layers with the learned potential PET-MAD (97 atoms): 3,870 s on 16 vCPUs (AMD EPYC).", "anneals by molecular dynamics, and relaxations with a learned potential, and not DFT (84 atoms): 68 s on one shared H100.", "relaxations with a learned potential, and not DFT (84 atoms): 1 s on one shared H100.", "rev-vdW-DF2 relaxation of a slab in our DFT code, 5 runs (84 atoms): 67 to 264 s each on 16 vCPUs (AMD EPYC, Intel Xeon).", "rev-vdW-DF2 single point on a slab in our DFT code, with a search for lower electronic states, 4 runs (84 to 92 atoms): 57 to 303 s each on 16 vCPUs (AMD EPYC, Intel Xeon).", "a search for a fragment's poses with the learned potential PET-MAD (92 atoms): 565 s on 16 vCPUs (Intel Xeon).", "a search for a step's saddles with the learned potential PET-MAD, 2 runs (92 atoms): 863 to 1,708 s each on 16 vCPUs (Intel Xeon).", "rev-vdW-DF2 search for a saddle and its ends in our DFT code, with the learned potential PET-MAD choosing the steps (92 atoms): 694 s on 16 vCPUs (AMD EPYC).", "r²SCAN+rVV10 single point on a slab in our DFT code, with a search for lower electronic states, 2 runs (84 to 92 atoms): 215 to 314 s each on 16 vCPUs (AMD EPYC, Intel Xeon).", "optB88-vdW single point on a slab in our DFT code, with a search for lower electronic states, 2 runs (84 to 92 atoms): 57 to 64 s each on 16 vCPUs (AMD EPYC, Intel Xeon).", "RPBE single point on a slab in our DFT code, with a search for lower electronic states, 2 runs (84 to 92 atoms): 39 to 51 s each on 16 vCPUs (AMD EPYC).", "rev-vdW-DF2 force constants of an adsorbate by finite differences in our DFT code, 2 runs (92 atoms): 326 to 371 s each on 16 vCPUs (AMD EPYC)."]}